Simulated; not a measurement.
{"formula": "TiCuSi2", "space_group": "P4/nmm", "property": "plasma frequency and Fermi velocity", "method": {"name": "r²SCAN", "program": "The DFT code and BoltzTraP2 26.3.1", "known_error": "In our tests on 28 metals, its plasma frequencies missed the measured ones by 13% in the median and were mostly too high, most of all in the magnets Fe and FeSn, at 1.7 and 2.6 times the measured."}, "notes": ["BoltzTraP2 interpolated the bands from 440 irreducible k-points. The sums over the Fermi surface are at 300 K, without spin–orbit coupling. The plasma frequency is Drude's, unscreened. All electrons are taken to have one mean free path λ, which isn't calculated. Correlations that make electrons heavier are left out."], "values": {"plasma_frequency_eV": 4.08, "rms_fermi_velocity_1e5_m_per_s": 4.28, "resistivity_times_mean_free_path_1e-16_ohm_m2": 13.6, "lowest_plasma_frequency_eV": 3.69, "highest_plasma_frequency_eV": 4.26, "resistivity_times_mean_free_path_along_best_axis_1e-16_ohm_m2": 12.6, "resistivity_times_mean_free_path_along_worst_axis_1e-16_ohm_m2": 16.0}, "structure": {"origin_choice": 2, "cell": {"a": 3.572, "c": 8.518}, "sites": [["Ti", "2c", 0.25, 0.25, 0.2687], ["Cu", "2a", 0.75, 0.25, 0], ["Si", "2b", 0.75, 0.25, 0.5], ["Si", "2c", 0.25, 0.25, 0.8127]], "relaxed_in": "r²SCAN", "starting_structure": "a calculated one from the Alexandria database"}, "ground_state": {"method": "r²SCAN", "program": "dft", "energy_above_hull_meV_per_atom": 0, "magnetic_order": "none"}, "notes_on_the_results": {"notes": ["The plasma frequency is 4.26 eV in the ab plane and 3.69 along c, with a root mean square of 4.08. On their own k-mesh, these sums have 0.47 states per eV and atom at the Fermi level.", "The resistivity times λ is 12.6 × 10⁻¹⁶ Ω m² in the ab plane and 16.0 along c, with a harmonic mean of 13.6."]}, "run_times": {"this_property": ["r²SCAN single point with band energies, 2 runs (8 atoms, 384 k-points): 14 s (bands at 75 k-points) and 16 s (bands at 192 k-points) on 4 vCPUs (AMD EPYC).", "r²SCAN single point with band energies, 3 runs (8 atoms, 384 k-points): from 11 s to 14 s (both of those: bands at 320 k-points) on 16 vCPUs (AMD EPYC), summing to 36 s.", "BoltzTraP2, band interpolation and Boltzmann transport, 3 runs (8 atoms, 4 bands): from 3 s (75 irreducible k-points) to 5 s (440 irreducible k-points) on 4 vCPUs (AMD EPYC), summing to 11 s.", "Together these used 12 vCPU-minutes."]}}